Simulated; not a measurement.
{"formula": "NpHAt2", "space_group": "R3m", "property": "magnetic ground state among collinear orders", "method": {"name": "r²SCAN+rVV10", "program": "dft", "known_error": "On compounds of Ce, Yb and the actinides in our tests, it told rightly whether a magnet has a net moment or is an antiferromagnet in 29 of 41, and gave moments to 30 of 43 that have no magnetic order."}, "notes": ["The moments are spins alone, and a site's is that within a sphere whose radius is about 0.4 of its atom's shortest bond.", "The values with spin–orbit coupling rest on a further run, with no atom moved and the spins started along c. All the others leave it out. A small change in an actinide's spin doesn't show that the coupling matters little.", "Nearly all the compounds of At from which the hull is built are copies of like elements' compounds, so a missing competing phase is likelier than usual.", "Spin–orbit coupling, left out unless a result names it, is strong in At. In our r²SCAN tests it raised four astatides' formation energies by 0.2 eV per At atom, lowered KAtF₄'s by as much, and narrowed the astatides' gaps by up to 0.9 eV.", "A partly filled 5f shell has several states in r²SCAN, and a calculation can end in one that is up to 0.1 eV per atom above the lowest, with another gap and another ranking of the magnetic orders.", "The moments on neptunium are the spins alone, without the orbital moment, which opposes the spin and is usually as large or larger. The real moments on neptunium, and their order, may be quite different, or they may vanish.", "r²SCAN puts the filled 5f levels of neptunium too high and the empty ones too low, so the real gap may be much wider than r²SCAN's.", "With spin–orbit coupling a gap in r²SCAN+rVV10 is usually too narrow, so it needn't be nearer the real one than the gap without."], "caution": "Some of these results are doubtful; see the notes after them.", "structure": {"cell": {"a": 4.15, "c": 24.022}, "sites": [["Np", "3a", 0, 0, 0], ["H", "3a", 0, 0, 0.3321], ["At", "3a", 0, 0, 0.5726], ["At", "3a", 0, 0, 0.7608]], "relaxed_in": "r²SCAN+rVV10", "starting_structure": "a guess, made by putting other elements into another crystal's structure, with its cell estimated from like compounds, by learned potentials and a fit to DFT's volumes"}, "values": {"magnetic_order": "antiferromagnetic", "kind_of_order_is_decided_in_this_method": false, "net_moment_μB_per_formula_unit": 0.0, "site_moments_μB": {"Np": [3.45, -3.45]}, "with_spin_orbit": {"sizes_of_spin_moments_μB": {"Np": 3.31}}, "without_it_on_the_same_k_points": {"sizes_of_spin_moments_μB": {"Np": 3.45}}, "list_of_orders_from_another_structure_or_filling": [{"order": "the ground state's order (spins opposed in 2/3 of the Np–Np pairs at 4.15 Å, 1/3 at 7.19 Å and 1/3 at 8.38 Å)", "energy_meV_per_magnetic_atom": -317}, {"order": "spins opposed in 2/3 of the Np–Np pairs at 4.15 Å, 2/3 at 7.19 Å and 2/3 at 8.38 Å", "energy_meV_per_magnetic_atom": -317}, {"order": "spins opposed in 2/3 of the Np–Np pairs at 4.15 Å, 2/3 at 7.19 Å and 1/3 at 8.38 Å", "energy_meV_per_magnetic_atom": -315}, {"order": "parallel spins", "energy_meV_per_magnetic_atom": 0}]}, "ground_state": {"method": "r²SCAN+rVV10", "program": "dft", "energy_above_hull_meV_per_atom": 0}, "notes_on_the_results": {"notes": ["By their coarse meshes of k-points, the list's energies can be several meV off.", "The runs in the list of orders had another structure, spin state or filling of the orbitals than the ground state, so their energies don't measure the coupling of its spins.", "The crystal's relaxation began in space group Cm with 4 atoms in the primitive cell, and ended within 0.03 Å of the higher symmetry of space group R3m.", "Spins are opposed in 2/3 of the Np–Np pairs at 4.15 Å. The spins form (2 −1 0) layers 2.1 Å apart, two up and two down.", "This is the lowest state found from five collinear starts. The list's distances and energies, per Np, are from rougher runs with fewer k-points, on the structure relaxed from parallel spins. With the two compared states relaxed and with the full k-points, this state lies 302 meV per Np below parallel spins. The list leaves out further states, from +0.5 up.", "The ground state's band edges weren't searched for again with spin–orbit coupling, so its gap with that may be too wide.", "Its orders lie further apart than couplings of spins could put them, mostly by their fillings of the 5f orbitals, so the order is in doubt."]}}